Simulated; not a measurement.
{"formula": "YScO3", "space_group": "P6_3cm", "property": "point defect", "of": {"defect": "Zr on Y's site", "site": ["Y", "2a", 0, 0, 0]}, "method": {"name": "HSE06 supercell at one k-point, with the atoms held where r²SCAN left them after a search in PBEsol, and corrected for its size", "program": "VASP 6.6.1, with our DFT code for the band gap and the permittivities, and pydefect 0.10.1 for the correction"}, "notes": ["Charges from +1 to −1 were calculated, in a supercell of 90 atoms whose images lie 10.7 Å apart. There, at one mean-value k-point, away from Γ, VASP relaxed eleven defect structures with PBEsol, and then, with r²SCAN, the best at each charge that the defect held. A relaxation stops, often at its first step in the second functional, once it is predicted to gain under 4 meV more in the first or 8 meV in the second, and that gain is counted. One that runs out of steps may have up to 50 meV left. The size correction (after Kumagai and Oba) uses a static permittivity of 13.2 to 19.0 by axis. Of two sites it is on the one that is lowest at a charge of +1, by 0.03 eV in PBEsol. Its other charges were started only there, and on another site its levels may differ.", "Only the nearest neighbours are listed, so longer bonds may be left out.", "The remaining notes are on the crystal's structure and ground state.", "The gap in r²SCAN is typically 20 to 30% too narrow, by our tests."], "caution": "Some of these results are doubtful; see the notes after them.", "structure": {"cell": {"a": 6.168, "c": 12.178}, "sites": [["Y", "2a", 0, 0, 0], ["Y", "4b", "1/3", "2/3", 0.0382], ["Sc", "6c", 0.3337, 0, 0.2726], ["O", "2a", 0, 0, 0.2979], ["O", "4b", "1/3", "2/3", 0.2532], ["O", "6c", 0.3081, 0, 0.105], ["O", "6c", 0.3588, 0, 0.4392]], "relaxed_in": "r²SCAN", "starting_structure": "a calculated one from the Materials Project"}, "values": {"host_band_gap_eV": 4.88, "stable_charges": [1, 0], "further_charges_may_be_stable": true, "transition_levels": [{"charges": "+1/0", "above_valence_band_eV": 4.54, "below_conduction_band_eV": 0.34}]}, "ground_state": {"method": "r²SCAN", "program": "our DFT code", "energy_above_hull_meV_per_atom": 24, "magnetic_order": "none"}, "notes_on_the_results": {"notes": ["VASP then ran HSE06 on two of the defect's structures and on the perfect cell, with the atoms held. Those are the states that were stable in r²SCAN or might become so, with any other spin that lay lowest in PBEsol but that neither of the two could hold, and the hybrid hasn't tested any other charge. The valence-band top is the perfect cell's highest level, moved by r²SCAN's step from its k-point to the true top, and the gap of 4.9 eV is HSE06's by our DFT code.", "As the Fermi level rises through the gap, the defect's charge goes from +1 to 0. (+1/0) lies 4.54 eV above the valence-band top and 0.34 eV below the conduction-band bottom. No negative state was found to be stable in the gap (but no starting structure put a second electron into the first one's distortion).", "Counting from the valence-band top, the study from r²SCAN's energies, in the same gap, has (+1/0) at 4.34 eV. That study's energy at a charge of 0 isn't plain r²SCAN's, whose self-interaction tends to spread a carrier. The trapped electron's energy is taken from its orbital, as calculated in the same structure without that carrier. Not all of that study's levels are settled.", "At a charge of +1, it has 7 O at 2.17 to 2.39 Å, where Y had 7 O at 2.29 to 2.46 Å. At a charge of 0, with one unpaired electron and 75% of the atoms' spin on three Sc, it has 7 O at 2.16 to 2.34 Å, where Y had 7 O at 2.29 to 2.46 Å.", "With self-interaction taken out, the study in r²SCAN traps an electron 0.53 eV from the conduction-band bottom, at a charge of 0. Methods can differ by half an eV or more on such a carrier, even on one structure.", "Where Zr has a partly filled d or f shell, its levels are less sure, since its structures and spins come from semilocal functionals, and a hybrid too can misplace such a shell. At a charge of −1 the extra electrons spread widely from each of the search's usual starting structures that settled in PBEsol, whose conduction band lies too low. So four distorted starting structures were relaxed again at a k-point where that band lies 0.42 eV higher. None gave a settled structure with those electrons localised in the gap. A DX centre isn't ruled out.", "HSE06 often makes so wide a gap too narrow, by a few tenths of an eV or, in the widest, by over 2 eV, so levels may lie further from one edge or both than is given, and one just inside the true gap may be missed.", "The remaining notes are on the crystal's structure and ground state.", "Another structure of this formula, one from the Materials Project in space group Pnma, lies 9 meV per atom below the crystal."], "on_the_method": {"known_error": "Twenty donors' levels were 0.13 eV from measured ones on average, but the eight deeper than 0.1 eV were 0.3 off and the worst 1.2."}}, "run_times": {"this_property": ["Our DFT code, r²SCAN single point (30 atoms, 32 k-points): 16 s on 4 vCPUs (AMD EPYC).", "Our DFT code, HSE06 single point with band energies (30 atoms, 18 k-points, bands at 1 k-point): 80 s on 16 vCPUs (AMD EPYC).", "Our DFT code, r²SCAN single point with band energies (30 atoms, 75 k-points, bands at 4 k-points): 20 s on 4 vCPUs (AMD EPYC).", "Our DFT code, r²SCAN DFPT Γ-point phonons, permittivity and Born charges with their ground state (30 atoms, 32 k-points, further k-points of its own for the field's response): 98 s on 16 vCPUs (AMD EPYC).", "pydefect, finite-size charge corrections, 18 runs: 2 to 3 s each on 4 vCPUs, summing to 45 s.", "Its runs, timed or not, include those on the perfect crystal, and the semilocal search for the defect's structures."]}}